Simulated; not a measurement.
{"formula": "CaNbO2N", "space_group": "Pmc2_1", "property": "electronic permittivity and Born charges", "method": {"name": "HSE06 perturbation theory, with the ions held, on the structure from r²SCAN", "program": "dft", "known_error": "In our tests of HSE06 on 19 crystals without moments, the electronic permittivity was typically 2% from the measured one, and at worst 35% too low."}, "notes": ["The indices and the reflectance, at normal incidence, hold well below the gap and above the vibrations, and the polarisability is by Clausius and Mossotti's relation. A single permittivity is a mean over directions, and the single index and the reflectance follow from the mean electronic permittivity. The principal indices are listed lowest first, and the birefringence is their spread.", "Tensors have x along a and y in the plane of a and b, and a Born tensor is that of the atom at its site's listed position, with a row for each direction of the field. An element's sites are numbered in the structure's order.", "The structure's stability wasn't tested in HSE06.", "The remaining notes are on the crystal's structure and ground state.", "The gap in r²SCAN is typically 20 to 30% too narrow, by our tests."], "structure": {"cell": {"a": 7.794, "b": 5.575, "c": 5.719}, "sites": [["Ca", "2a", 0, 0.2376, 0], ["Ca", "2b", 0.5, 0.2525, 0.0872], ["Nb", "4c", 0.2547, 0.2632, 0.5567], ["O", "2a", 0, 0.3345, 0.5433], ["O", "2b", 0.5, 0.1537, 0.4954], ["O", "4c", 0.2035, 0.039, 0.222], ["N", "4c", 0.2965, 0.4602, 0.8126]], "relaxed_in": "r²SCAN", "starting_structure": "a calculated one from the Open Quantum Materials Database"}, "values": {"electronic_permittivity": 5.72, "refractive_index": 2.39, "principal_refractive_indices": [2.236, 2.398, 2.528], "birefringence": 0.292, "reflectance_below_the_gap": 0.168, "electronic_polarisability_Å3_per_formula_unit": 9.06, "electronic_permittivity_tensor": [[5.0, 0, 0], [0, 5.75, 0], [0, 0, 6.39]], "born_charges_e": [{"site": "Ca1", "mean": 2.45, "tensor": [[2.51, 0, 0], [0, 2.46, -0.5], [0, -0.2, 2.38]]}, {"site": "Ca2", "mean": 2.4, "tensor": [[2.41, 0, 0], [0, 2.5, 0.14], [0, -0.41, 2.28]]}, {"site": "Nb", "mean": 7.05, "tensor": [[6.55, -0.64, -0.19], [0.94, 7.26, 0.32], [-0.19, -0.83, 7.33]]}, {"site": "O1", "mean": -2.98, "tensor": [[-5.49, 0, 0], [0, -1.78, 0.14], [0, 0.42, -1.67]]}, {"site": "O2", "mean": -2.99, "tensor": [[-4.83, 0, 0], [0, -2.23, -0.09], [0, 0.19, -1.92]]}, {"site": "O3", "mean": -2.97, "tensor": [[-1.94, 0.22, 0.04], [0.28, -4.28, -1.62], [0.01, -1.05, -2.68]]}, {"site": "N", "mean": -3.52, "tensor": [[-1.91, -0.22, -0.26], [-0.22, -3.46, -1.94], [-0.18, -2.74, -5.18]]}]}, "ground_state": {"method": "r²SCAN", "program": "dft", "energy_above_hull_meV_per_atom": 2, "magnetic_order": "none"}, "run_times": {"this_property": ["HSE06 single point (20 atoms, 24 k-points): 29 s on 16 vCPUs (Intel Xeon).", "HSE06 DFPT permittivity and Born charges with their ground state (20 atoms, 24 k-points, further k-points of its own for the field's response): 5.8 min on 16 vCPUs (Intel Xeon).", "Together these used 1.7 vCPU-hours."]}}